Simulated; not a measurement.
{"material": "amorphous Al₅₁Hf₂₆Y₂₃ oxide", "nominal_atomic_percent": {"Al": 19.39, "Hf": 9.89, "O": 61.98, "Y": 8.75}, "how_its_cells_were_made": "The learned potential PET-MAD-S 1.6 cooled 6 melts of about 100 atoms (starting temperature 4100 to 4400 K) at 91 to 97 K/ps, with its pressure corrected to DFT's, to 45% of their starting temperature, and then to 300 K in a few ps. VASP, in r²SCAN+rVV10 without spin, then relaxed each glass's atoms and volume at 0 K. Springs kept the hot anions from pairing. So fast a quench leaves more disorder than a real glass has, and the composition may really crystallise or unmix.", "cell": "Number 5 of 6. One cell's values scatter about the glass's.", "atoms_in_the_cell": {"Al": 19, "Hf": 9, "O": 60, "Y": 9}, "structure": {"method": "A learned potential's quench, last relaxed in r²SCAN+rVV10 by our DFT code.", "cubic_cell_side_angstrom": 10.591, "positions_angstrom": {"Al": [[3.17, 8.61, 5.99], [8.53, 1.3, 2.58], [0.57, 2.11, 0.78], [3.06, 8.92, 0.29], [8.61, 4.16, 6.34], [7.7, 1.02, 7.37], [7.38, 8.17, 9.34], [9.24, 5.71, 8.56], [1.16, 4.0, 5.41], [0.3, 4.76, 0.09], [6.86, 7.0, 3.4], [2.43, 0.3, 2.9], [5.17, 6.58, 0.79], [1.33, 4.75, 2.7], [5.03, 0.38, 6.39], [8.06, 3.25, 9.2], [4.08, 3.13, 6.94], [6.16, 3.49, 0.94], [2.23, 1.07, 5.87]], "Hf": [[5.49, 10.16, 2.91], [8.95, 4.5, 3.06], [7.27, 8.66, 5.8], [9.23, 8.57, 2.91], [3.51, 2.89, 2.72], [0.18, 7.73, 10.39], [2.26, 6.57, 7.94], [2.31, 7.74, 2.62], [9.32, 10.55, 10.14]], "O": [[7.09, 8.77, 3.27], [2.63, 4.25, 1.54], [2.09, 8.01, 9.4], [3.48, 10.21, 9.79], [2.43, 5.96, 3.44], [6.82, 1.1, 3.06], [7.89, 4.6, 4.78], [0.82, 0.77, 6.94], [8.97, 8.09, 4.98], [1.39, 8.85, 1.01], [9.1, 2.49, 3.73], [3.99, 1.02, 3.45], [1.91, 3.4, 3.93], [10.57, 3.78, 1.67], [1.29, 3.4, 10.09], [1.5, 0.44, 4.41], [0.6, 6.17, 1.18], [3.37, 8.15, 4.36], [0.08, 5.05, 4.11], [4.84, 4.63, 6.46], [7.78, 2.44, 6.31], [9.5, 5.73, 6.82], [7.67, 4.55, 8.01], [5.41, 4.92, 0.25], [4.69, 2.47, 1.03], [5.68, 9.86, 5.24], [2.32, 2.79, 6.45], [3.33, 10.36, 6.55], [1.87, 1.51, 1.79], [3.62, 5.5, 8.81], [7.56, 9.92, 9.54], [8.83, 1.71, 8.61], [3.37, 9.56, 2.19], [9.31, 10.5, 3.36], [0.59, 1.0, 9.83], [6.85, 2.59, 10.19], [6.3, 6.95, 5.08], [4.07, 2.48, 8.58], [1.73, 5.44, 6.32], [0.5, 8.06, 3.46], [0.5, 5.95, 9.12], [4.83, 3.98, 3.65], [9.44, 4.22, 9.71], [7.34, 3.69, 2.17], [3.99, 7.37, 6.94], [10.28, 3.26, 6.21], [8.78, 7.06, 9.58], [10.34, 9.23, 9.05], [9.37, 8.96, 0.91], [1.56, 8.25, 6.7], [8.43, 6.5, 2.74], [6.06, 0.53, 7.77], [5.98, 7.34, 9.99], [5.46, 6.55, 2.53], [5.74, 10.11, 1.04], [4.8, 1.98, 5.81], [7.02, 7.88, 7.61], [3.57, 7.33, 0.9], [9.43, 1.4, 1.05], [8.39, 10.38, 6.35]], "Y": [[5.63, 6.1, 7.93], [5.36, 0.76, 9.93], [0.17, 6.95, 5.4], [4.32, 5.93, 4.66], [3.51, 3.84, 10.18], [0.48, 2.55, 8.21], [6.5, 2.85, 4.47], [1.7, 10.0, 8.48], [9.87, 1.0, 5.2]]}}, "density": {"method": "The volume that VASP's r²SCAN+rVV10 gave after the learned potential's quench.", "known_error": "It was 4% from the measured density (root mean square) in 45 oxide glasses and dense films.", "g_per_cm3": 5.42}, "thermal_conductivity": {"method": "Calculated by the harmonic theory of Allen and Feldman, in r²SCAN+rVV10 without spin, by our plane-wave PAW DFT code. That relaxed the cell's atoms again at its volume, to 0.003 eV/Å, and found its force constants by perturbation theory, at 500 eV and Γ. They were interpolated to 4×4×4 wavevectors, with the long-ranged forces of the Born charges. A mode's diffusivity sums its couplings to the others by the heat flux, and we gave that sum's delta function a Gaussian's standard deviation of 1.3 meV, which is four spacings of the lower half of the modes. The modes have Bose–Einstein statistics, and the structure is frozen at every temperature. Anharmonicity, the long free paths of sound waves, any electrons' heat and a film's interfaces are left out.", "known_error": "It usually reads low, and it failed its check on films. For about 55 bulk oxide glasses at room temperature, it gave a median 0.8 of the measured value, and 0.65 to 1.1 for eight in ten. About a quarter of those were measured as diffusivities, which we multiplied by our own heat capacities. For 19 oxide and nitride films the median was 0.8 too, but that range was 0.5 to 1.6, and it predicted the changes between one laboratory's films no better than assuming none. In–Zn and In–Ga–Zn oxides read 0.45 to 0.75, and no oxide of Hf or Zr could be checked. Other temperatures are nearly unchecked, and the cold values can be much lower still, as Si₃N₄'s was at 100 K.", "at_300_k_w_per_m_k": 0.878, "along_x_y_and_z_at_300_k_w_per_m_k": [0.85, 0.864, 0.92], "by_temperature_w_per_m_k": {"100 K": 0.395, "150 K": 0.571, "200 K": 0.706, "250 K": 0.805, "300 K": 0.878, "400 K": 0.971, "500 K": 1.02, "600 K": 1.06}}, "dielectric_response": {"method": "Perturbation theory in r²SCAN+rVV10 by our DFT code, on a shifted 2×2×2 mesh, with the ions' part from the harmonic modes at Γ. One soft mode can dominate that part in a cell.", "known_error": "These weren't themselves checked against measurements. In 356 oxide cells both constants were a median 2% above those of a method in VASP, whose static constant erred by about 25% against measured oxides. That one was 1.6 to 1.8 times too high for five of nine films with much La or Zr, and only 0.4 to 0.6 of the four highest measured constants, those of Nb₂O₅, SrTa₂O₆, LaLuO₃ and a bismuth borate.", "electronic_dielectric_constant": 3.45, "static_dielectric_constant": 12.8, "mean_born_charges_e": {"Al": 2.8, "Hf": 4.7, "O": -2.15, "Y": 3.75}}, "run_times": ["r²SCAN+rVV10 relaxation, perturbation theory with a field and Allen–Feldman sums in our DFT code (97 atoms): 535 s on 16 vCPUs (AMD EPYC)."]}